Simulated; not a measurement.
{"series": "Zn in elemental metals, between the sites", "what_changes": "the host", "about": "These values are gathered from the members' own records, and the series may have further members that aren't given here. A pair of members is compared in the methods that have both. The methods disagree on it if two put it in opposite orders, each by more than any stated margin, and it's otherwise too close to tell if one is within that margin. Signs are counted likewise. A percentage is null where the mean size is within the margin. Agreement between methods doesn't show that they're right.", "quantities": [{"quantity": "the solution energy from the guest's element, in eV", "methods_and_checks": [{"for": ["Ti", "Zr", "Nb", "Hf", "Ta", "β-Ta", "β-W"], "about": "Calculated in the DFT code at 0 K, at r²SCAN's structures, which began from a learned potential's search. The other methods are single points. These solution energies haven't been checked against measurements."}, {"for": ["V"], "about": "The other methods are single points. These solution energies haven't been checked against measurements."}], "members": [{"member": "Ti", "note": "In its lowest form the guest has taken a host atom's site, and pushed that atom out.", "r²SCAN": 1.91, "PBEsol": 1.88, "RPBE": 2.11, "optB86b-vdW": 1.92}, {"member": "V"}, {"member": "Zr", "r²SCAN": 1.66, "PBEsol": 1.67, "RPBE": 1.75, "optB86b-vdW": 1.68}, {"member": "Nb", "r²SCAN": 2.78, "PBEsol": 3.18, "RPBE": 3.02, "optB86b-vdW": 3.11}, {"member": "Hf", "r²SCAN": 2.42, "PBEsol": 2.47, "RPBE": 2.46, "optB86b-vdW": 2.48}, {"member": "Ta", "r²SCAN": 3.71, "PBEsol": 4.13, "RPBE": 3.86, "optB86b-vdW": 4.05}, {"member": "β-Ta", "r²SCAN": 2.79, "PBEsol": 2.81, "RPBE": 2.85, "optB86b-vdW": 2.77}, {"member": "β-W", "r²SCAN": 6.85, "PBEsol": 6.64, "RPBE": 6.63, "optB86b-vdW": 6.53}]}, {"quantity": "the migration barrier as an interstitial, along the easiest direction, in eV", "methods_and_checks": [{"for": ["Ti", "Zr", "Nb", "Hf", "Ta", "β-Ta", "β-W"], "about": "Calculated in the DFT code at 0 K, at r²SCAN's structures, which began from a learned potential's search. The other methods are single points. Fast diffusers' activation energies in Ti and Zr were on average 24% off the measured ones. That misses our mark for the values."}, {"for": ["V"], "about": "The other methods are single points. Fast diffusers' activation energies in Ti and Zr were on average 24% off the measured ones. That misses our mark for the values."}], "members": [{"member": "Ti", "note": "In its lowest form the guest has taken a host atom's site, and pushed that atom out.", "r²SCAN": 0.51, "PBEsol": 0.5, "RPBE": 0.41, "optB86b-vdW": 0.47}, {"member": "V"}, {"member": "Zr", "note": "Its own record lists a doubt.", "r²SCAN": 0.26, "PBEsol": 0.21, "RPBE": 0.28, "optB86b-vdW": 0.23}, {"member": "Nb", "r²SCAN": 0.13, "PBEsol": 0.14, "RPBE": 0.12, "optB86b-vdW": 0.14}, {"member": "Hf", "r²SCAN": 0.56, "PBEsol": 0.48, "RPBE": 0.59, "optB86b-vdW": 0.51}, {"member": "Ta", "r²SCAN": 0.25, "PBEsol": 0.22, "RPBE": 0.22, "optB86b-vdW": 0.22}, {"member": "β-Ta", "r²SCAN": 0.91, "PBEsol": 0.89, "RPBE": 0.82, "optB86b-vdW": 0.87}, {"member": "β-W", "r²SCAN": 0.3, "PBEsol": 0.35, "RPBE": 0.32, "optB86b-vdW": 0.35}]}]}